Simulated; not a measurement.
{"formula": "YbCd6", "space_group": "I23", "property": "a calculation that gave no result", "of": "relaxed structure and ground state", "method": {"name": "MS2", "program": "VASP 6.6.1", "in_general": "The crystal is relaxed with density functional theory in VASP, a plane-wave PAW code, using MS2, a meta-GGA functional, with spin. DFT starts from a learned potential's guess (PET-MAD or PET-OMat) where that lies near the starting structure, and from the starting structure too where the guess goes far. A few collinear magnetic orders are tried wherever a moment survives, and the relaxation keeps the starting symmetry unless such an order lowers it. All this is at 0 K, for perfectly ordered crystals, without zero-point energy, spin–orbit coupling, a Hubbard U or long-range dispersion forces. VASP gives the energies, forces and stresses, and our own optimiser moves the atoms and the cell, with the stress corrected for the finite cutoff. In our tests, runs on one structure settled in states up to 0.17 eV per atom apart, and volumes were up to 8% too small.", "caveats": ["In the real crystal, the Cd₄ tetrahedron at the centre of each cluster takes several orientations at random. Here they all have the same idealised one, with corners on the threefold axes."]}, "notes": ["Its times may leave out other runs that it had begun."], "structure": {"relaxed_in": null, "starting_structure": "one of 1971 from the Crystallography Open Database, in which we moved one misplaced Cd site", "before_relaxation": {"space_group": "I23", "cell": {"a": 15.638}, "sites": [["Yb", "24f", 0, 0.1879, 0.3014], ["Cd", "24f", 0, 0.2305, 0.0914], ["Cd", "8c", 0.43, 0.43, 0.43], ["Cd", "24f", 0.201, 0.114, 0.3434], ["Cd", "8c", 0.1645, 0.1645, 0.1645], ["Cd", "24f", 0, 0.4055, 0.3488], ["Cd", "12d", 0.4065, 0, 0], ["Cd", "8c", 0.8355, 0.8355, 0.8355], ["Cd", "24f", 0.799, 0.886, 0.6566], ["Cd", "12e", 0.1956, 0, 0.5]]}}, "notes_on_the_results": {"notes": ["It was stopped before it finished."]}, "run_times": {"this_calculation": ["The learned potential PET-MAD, first guess at the structure, which DFT may not use (84 atoms): 17 s on 4 vCPUs (AMD EPYC).", "VASP, MS2 single point, unfinished, 2 runs (84 atoms, 2×2×2 k-mesh, spin-polarised, light settings): 6.0 h each on 16 vCPUs.", "Together these used 192 vCPU-hours."]}}